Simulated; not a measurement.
{"formula": "Hg2SnSe4", "space_group": "I-4", "property": "Seebeck coefficient against doping and temperature", "of": {"carriers": "electrons"}, "method": {"name": "Boltzmann equation at a constant relaxation time, on r²SCAN's bands with spin–orbit coupling and without rVV10", "program": "The DFT code and BoltzTraP2 26.3.1", "known_error": "In our tests on 18 doped crystals with gaps under 1 eV in r²SCAN, it missed 76 measured coefficients by 24 μV/K in the median, and nine in ten by under 100."}, "notes": ["BoltzTraP2 interpolated the bands from 138 k-points that symmetry leaves distinct, and misses further points near the edges by about 2 meV.", "The undoped values hang on the gap, and the coefficient above all on the assumption that electrons and holes have the same relaxation time. At 300 and 600 K they hold only for a perfect crystal, since a real one's defects can outnumber so few carriers. At 300 K the coefficient can be tens of μV/K off, since the sums count no state over 18 kT from the Fermi level.", "Each mass is that of one parabolic band with as many electrons and the same conductivity or Seebeck coefficient. Those are of the electrons alone, and count the undoped crystal's own among them.", "The values without an axis are for grains of all orientations side by side.", "While one sign of carrier conducts, the coefficient depends on how the relaxation time changes with energy, and not on its length. The second set of values has scattering in proportion to the density of states, which in doped crystals missed measurements by more, nearly always falling short, and sometimes had the wrong sign.", "The highest power factor is sought among the dopings of 10¹⁷ to 10²¹ per cm³ that give the coefficient the carriers' own sign, and leave the Fermi level within 0.5 eV of the gap.", "Doping only moves the Fermi level in the static crystal's bands, which is crude at 10²¹ per cm³. Phonon drag and polarons are left out, and whether the crystal can be so doped or so heated isn't calculated.", "The remaining notes are on the crystal's structure and ground state.", "Without spin–orbit coupling, a narrow gap in r²SCAN+rVV10 of a compound of Sb, Te, Hg or Tl can be too wide as well as too narrow.", "With spin–orbit coupling a gap in r²SCAN+rVV10 is usually too narrow, so it needn't be nearer the real one than the gap without."], "caution": "Some of these results are doubtful; see the notes after them.", "values": {"net_doping_per_cm3": [1e+18, 1e+19, 1e+20, 1e+21], "seebeck_coefficient_microvolt_per_K": {"300 K": [-182, -61, null, null], "600 K": [-274, -117, null, null], "900 K": [-252, -164, null, null]}, "seebeck_coefficient_with_scattering_by_density_of_states_microvolt_per_K": {"300 K": [-126, -21, null, null], "600 K": [-206, -54, null, null], "900 K": [-223, -89, null, null]}, "seebeck_coefficient_by_axis_microvolt_per_K": {"a": {"300 K": [-181, -60, null, null], "600 K": [-273, -116, null, null], "900 K": [-252, -163, null, null]}, "c": {"300 K": [-183, -62, null, null], "600 K": [-275, -118, null, null], "900 K": [-252, -166, null, null]}}, "conductivity_over_relaxation_time_1e18_per_ohm_m_s": {"300 K": [0.3, 2.3, null, null], "600 K": [0.26, 2.1, null, null], "900 K": [0.36, 1.9, null, null]}, "conductivity_over_relaxation_time_by_axis_1e18_per_ohm_m_s": {"a": {"300 K": [0.32, 2.4, null, null], "600 K": [0.27, 2.2, null, null], "900 K": [0.38, 2.0, null, null]}, "c": {"300 K": [0.26, 2.0, null, null], "600 K": [0.23, 1.9, null, null], "900 K": [0.32, 1.7, null, null]}}, "undoped_seebeck_coefficient_microvolt_per_K": {"300 K": -628, "600 K": -329, "900 K": -218}, "undoped_seebeck_coefficient_with_scattering_by_density_of_states_microvolt_per_K": {"300 K": -818, "600 K": -405, "900 K": -260}, "undoped_seebeck_coefficient_by_axis_microvolt_per_K": {"a": {"300 K": -615, "600 K": -330, "900 K": -219}, "c": {"300 K": -660, "600 K": -326, "900 K": -214}}, "undoped_conductivity_over_relaxation_time_1e18_per_ohm_m_s": {"300 K": 6.6e-05, "600 K": 0.025, "900 K": 0.24}, "undoped_conductivity_over_relaxation_time_by_axis_1e18_per_ohm_m_s": {"a": {"300 K": 7.1e-05, "600 K": 0.027, "900 K": 0.25}, "c": {"300 K": 5.6e-05, "600 K": 0.022, "900 K": 0.22}}, "undoped_carriers_of_each_sign_per_cm3": {"300 K": 180000000000000.0, "600 K": 8.5e+16, "900 K": 9.7e+17}, "fermi_level_above_the_conduction_band_bottom_eV": {"300 K": [0.03, 0.17, null, null], "600 K": [-0.03, 0.15, null, null], "900 K": [-0.07, 0.12, null, null]}, "conductivity_mass_in_electron_masses": {"300 K": [0.094, 0.12, null, null], "600 K": [0.11, 0.13, null, null], "900 K": [0.13, 0.15, null, null]}, "seebeck_mass_in_electron_masses": {"300 K": [0.082, 0.096, null, null], "600 K": [0.09, 0.1, null, null], "900 K": [0.1, 0.11, null, null]}, "highest_power_factor_over_relaxation_time_1e10_W_per_m_K2_s": {"300 K": 1.1, "600 K": 2.9, "900 K": 5.4}, "doping_at_that_power_factor_per_cm3": {"300 K": 2e+18, "600 K": 8e+18, "900 K": 2e+19}, "seebeck_coefficient_at_that_power_factor_microvolt_per_K": {"300 K": -133, "600 K": -132, "900 K": -123}, "gap_of_these_bands_eV": 0.48}, "structure": {"cell": {"a": 5.821, "c": 11.62}, "sites": [["Hg", "2a", 0, 0, 0], ["Hg", "2c", 0, 0.5, 0.25], ["Sn", "2b", 0, 0, 0.5], ["Se", "8g", 0.2069, 0.2734, 0.637]], "relaxed_in": "r²SCAN+rVV10", "starting_structure": "a measured one from the Crystallography Open Database"}, "ground_state": {"method": "r²SCAN+rVV10", "program": "dft", "energy_above_hull_meV_per_atom": 12, "magnetic_order": "none"}, "notes_on_the_results": {"notes": ["The undoped crystal's own electrons and holes change the coefficient by 10 μV/K or more up to 10¹⁸ per cm³ at 900 K, and the second set's often at heavier doping and lower temperature too. Those values hang on the gap, and on giving electrons and holes the same relaxation time. r²SCAN usually makes a gap too narrow. HSE06 gives these bands a gap of 0.91 eV.", "The bands have a gap of 0.48 eV, against a gap of 0.59 eV without spin–orbit coupling.", "Within 0.3 eV of their bottom, the conduction bands have minima at Γ (one valley).", "A null Seebeck coefficient at one doping is where the Fermi level would lie over 0.5 eV beyond the gap, which wasn't calculated."]}, "run_times": {"this_property": ["r²SCAN single point, 2 runs (7 atoms): 8 s (4×4×4 k-mesh) and 12 s (200 k-points) on 4 vCPUs (AMD EPYC).", "r²SCAN single point with band energies, 2 runs (7 atoms, 128 k-points): 11 s (bands at 3 k-points) and 41 s (bands at 97 k-points) on 4 vCPUs (AMD EPYC).", "r²SCAN+SOC single point with band energies, 4 runs (7 atoms, 5×5×5 k-mesh): from 20 s (bands at 21 k-points) to 37 s (bands at 76 k-points) on 16 vCPUs (Intel Xeon), summing to 1.8 min.", "BoltzTraP2, band interpolation and Boltzmann transport (7 atoms, 10 bands, 138 irreducible k-points): 8 s on 4 vCPUs (AMD EPYC).", "BoltzTraP2, band interpolation and search for valleys (7 atoms, 10 bands, 138 irreducible k-points): 8 s on 4 vCPUs (AMD EPYC).", "Together these used 34 vCPU-minutes."]}}